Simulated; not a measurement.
{"formula": "CuSO4", "space_group": "Pnma", "property": "electronic permittivity and Born charges", "method": {"name": "HSE06 perturbation theory, with the ions held, on the structure from r²SCAN, in its magnetic order", "program": "dft", "known_error": "In our tests of HSE06 on 15 magnetic insulators, beside four in which it gave no value or didn't finish, the electronic permittivity was typically 6% from the measured one, and no crystal's mean error was much over 10%, except in two compounds of Eu, whose values were 20 and 51% too high."}, "notes": ["The indices and the reflectance, at normal incidence, hold well below the gap and above the vibrations, and the polarisability is by Clausius and Mossotti's relation. A single permittivity is a mean over directions, and the single index and the reflectance follow from the mean electronic permittivity. The principal indices are listed lowest first, and the birefringence is their spread.", "Tensors have x along a and y in the plane of a and b, and a Born tensor is that of the atom at its site's listed position, with a row for each direction of the field. An element's sites are numbered in the structure's order.", "The structure's stability wasn't tested in HSE06.", "The remaining notes are on the crystal's structure and ground state.", "r²SCAN can choose the wrong magnetic order, or give one to a crystal that really has none."], "caution": "Some of these results are doubtful; see the notes after them.", "values": {"electronic_permittivity": 3.0, "refractive_index": 1.73, "principal_refractive_indices": [1.719, 1.737, 1.74], "birefringence": 0.022, "reflectance_below_the_gap": 0.072, "electronic_polarisability_Å3_per_formula_unit": 6.51, "electronic_permittivity_tensor": [[3.03, 0, 0], [0, 3.02, 0], [0, 0, 2.95]], "born_charges_e": [{"site": "Cu", "mean": 2.36, "tensor": [[2.31, -0.27, 0.25], [0.01, 2.44, 0.45], [0.06, 0.03, 2.35]]}, {"site": "S", "mean": 4.06, "tensor": [[4.33, 0, -0.09], [0, 3.76, 0], [0.46, 0, 4.08]]}, {"site": "O1", "mean": -1.56, "tensor": [[-1.21, 0, 0.65], [0, -1.17, 0], [0.56, 0, -2.31]]}, {"site": "O2", "mean": -1.72, "tensor": [[-2.87, 0, 0.02], [0, -1.43, 0], [-0.37, 0, -0.88]]}, {"site": "O3", "mean": -1.57, "tensor": [[-1.28, -0.56, -0.52], [-0.47, -1.8, -0.74], [-0.52, -0.8, -1.62]]}]}, "measured": ["Measured: refractive index 1.733 (chalcocyanite, at 589 nm).", "Measured: refractive index 1.733 (at 589 nm, 298 K)."], "structure": {"cell": {"a": 8.386, "b": 6.665, "c": 4.877}, "sites": [["Cu", "4a", 0, 0, 0], ["S", "4c", 0.1837, 0.25, 0.4471], ["O", "4c", 0.1305, 0.25, 0.7305], ["O", "4c", 0.3661, 0.25, 0.4333], ["O", "8d", 0.1334, 0.0652, 0.3059]], "relaxed_in": "r²SCAN", "starting_structure": "a measured one from the Crystallography Open Database"}, "ground_state": {"method": "r²SCAN", "program": "dft", "energy_above_hull_meV_per_atom": 0, "magnetic_order": "antiferromagnetic"}, "notes_on_the_results": {"notes": ["Where the gap without exact exchange is narrow or closed, as it is here, HSE06's electronic permittivity can be far off.", "The remaining notes are on the crystal's structure and ground state.", "Without a U, the gap in r²SCAN of a compound with moments on an open d shell can be several times too narrow."]}, "run_times": {"this_property": ["HSE06 single point (24 atoms, 36 k-points, spin-polarised): 61 s on 16 vCPUs (AMD EPYC).", "HSE06 DFPT permittivity and Born charges with their ground state (24 atoms, 36 k-points, spin-polarised): 27 min on 32 vCPUs (AMD EPYC).", "Together these used 15 vCPU-hours."]}}